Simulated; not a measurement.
{"material": "amorphous MgO on GaN", "family": "amorphous insulators on GaN and silicon carbide", "design": {"channel": "GaN", "host": "Mg", "guest": null, "share": 0.4, "nitrogen": 0}, "what": "one cell of amorphous MgO", "formula": "Mg66O66", "method": "Quenched from the melt with the learned potential PET-MAD, which also gave the vibrations, and relaxed with its cell in r²SCAN (our DFT code). The gap with vibrations is from one snapshot, so its difference from the gap at rest is noisy. A gap is at Γ. It passes over one filled level for every 20 anions, and up to as many empty ones that are spread over fewer than ten atoms. The optical permittivity is from r²SCAN in VASP.", "check_against_measurements": {"summary": "Barriers for holes were compared with 18 photoemission values from three groups, mostly of simple oxides on GaN. A change of insulator within one group's values was 0.63 eV off, against 1.03 eV for predicting no change, but among the metal oxides alone it was hardly better than predicting no change. Barriers for electrons failed the same check (1.6 eV off, no better than no change), and oxynitrides, the interface's own dipole and the other properties are unchecked.", "properties": {"barrier for holes": {"bar": "missed, with an error in a change of 0.63 eV, where 0.5 was allowed and predicting no change gives 1.03", "least_change_taken_as_resolved": "0.65 eV"}}, "failed": {"barrier for electrons": "an error in a change of 1.63 eV, against a bar of 0.50 and 1.60 for predicting no change"}}, "known_limit": "Against 12 measured cases on GaN and SiC, ten of this method's conduction edges were within about 0.8 eV, as often high as low. MgO's was about 3 eV too low, and that of an oxide of Al and Ti 1.5 eV too high. So a change in the barrier for electrons between insulators was no better than predicting none.", "caveats": ["By our own rule, a cell is partly crystallised if its cations' strongest Bragg peak is over half a perfect crystal's. Glassy ones have 0.15 to 0.4 of it, and some lie between.", "The hybrid's gaps of these glasses can miss those of real films by about 2 eV either way. Silica's is 9.9 eV against a measured 8.9 (Afanas'ev and Stesmans, 2000), and MgO's barriers on GaN are 2.3 eV for holes and 0.1 for electrons, against a measured 1.2 and 2.8 (Supardan and colleagues, 2019)."], "quench_ps": 13.8, "partly_crystallised": false, "density_g_cm3": 2.867, "optical_permittivity_zz": 2.884, "gap_ev": {"r2scan": 3.318, "hse06": 4.283, "dielectric_dependent_pbe0": 5.925, "dielectric_dependent_pbe0_with_vibrations": 5.624}, "cations": {"Mg": {"anions_around": 4.47, "median_bond_angstrom": 2.02}}, "largest_force_left_ev_angstrom": 0.029, "structure_from_learned_potential": {"lattice_angstrom": [[11.575, 0.0, 0.0], [0.0, 11.575, 0.0], [0.0, 0.0, 11.575]], "sites_fractional": [["Mg", 0.2849, 0.3842, 0.532], ["Mg", 0.9312, 0.715, 0.4539], ["Mg", 0.95, 0.0614, 0.7735], ["Mg", 0.0402, 0.0234, 0.0457], ["O", 0.9576, 0.5416, 0.0335], ["O", 0.8196, 0.1869, 0.7403], ["O", 0.0074, 0.9955, 0.2106], ["O", 0.0423, 0.2073, 0.3335], ["Mg", 0.1333, 0.718, 0.9416], ["O", 0.3436, 0.3185, 0.3792], ["Mg", 0.7841, 0.4831, 0.0365], ["O", 0.645, 0.0722, 0.0062], ["O", 0.2112, 0.2392, 0.5921], ["Mg", 0.5645, 0.775, 0.7741], ["O", 0.5267, 0.6438, 0.1479], ["O", 0.9051, 0.0437, 0.9439], ["Mg", 0.5135, 0.3619, 0.4137], ["Mg", 0.6749, 0.1062, 0.751], ["Mg", 0.3505, 0.3552, 0.9947], ["O", 0.9245, 0.3379, 0.515], ["O", 0.1876, 0.5567, 0.9424], ["O", 0.5564, 0.2228, 0.2784], ["Mg", 0.1285, 0.2395, 0.1946], ["O", 0.0495, 0.3502, 0.8486], ["Mg", 0.7407, 0.8902, 0.659], ["Mg", 0.5777, 0.3263, 0.657], ["O", 0.5568, 0.634, 0.494], ["O", 0.4182, 0.6474, 0.7531], ["Mg", 0.4607, 0.7969, 0.1334], ["Mg", 0.0627, 0.219, 0.5009], ["Mg", 0.3371, 0.0691, 0.0898], ["Mg", 0.1715, 0.5892, 0.5374], ["O", 0.8889, 0.4841, 0.7452], ["Mg", 0.1816, 0.8755, 0.477], ["Mg", 0.9035, 0.1122, 0.2886], ["O", 0.4725, 0.8377, 0.6369], ["Mg", 0.7279, 0.9494, 0.4311], ["Mg", 0.4576, 0.9596, 0.32], ["O", 0.4401, 0.0634, 0.471], ["Mg", 0.3007, 0.5263, 0.8151], ["O", 0.7961, 0.801, 0.9855], ["O", 0.5952, 0.463, 0.3045], ["Mg", 0.5217, 0.4767, 0.1468], ["Mg", 0.2091, 0.851, 0.1182], ["Mg", 0.2397, 0.4408, 0.2925], ["O", 0.4501, 0.398, 0.5701], ["O", 0.7807, 0.1667, 0.1845], ["Mg", 0.7619, 0.9597, 0.9541], ["O", 0.7869, 0.8164, 0.5023], ["Mg", 0.0282, 0.83, 0.2643], ["Mg", 0.7454, 0.5603, 0.7683], ["O", 0.0922, 0.4052, 0.1944], ["O", 0.761, 0.6194, 0.1483], ["Mg", 0.9416, 0.5001, 0.5865], ["O", 0.3568, 0.4091, 0.155], ["Mg", 0.528, 0.9679, 0.9251], ["Mg", 0.3033, 0.5706, 0.0844], ["Mg", 0.1322, 0.2113, 0.9061], ["Mg", 0.3981, 0.2568, 0.2267], ["Mg", 0.943, 0.9658, 0.5321], ["O", 0.0033, 0.7037, 0.8347], ["Mg", 0.9991, 0.3772, 0.3456], ["O", 0.8165, 0.5644, 0.4726], ["O", 0.2286, 0.5984, 0.2369], ["O", 0.9076, 0.8996, 0.7058], ["Mg", 0.1471, 0.0374, 0.3036], ["O", 0.6118, 0.4716, 0.7288], ["Mg", 0.0463, 0.7845, 0.6913], ["O", 0.1861, 0.048, 0.465], ["Mg", 0.4498, 0.76, 0.493], ["Mg", 0.158, 0.0651, 0.6377], ["O", 0.6608, 0.2823, 0.5084], ["O", 0.4587, 0.9679, 0.144], ["Mg", 0.0055, 0.3768, 0.0382], ["O", 0.2071, 0.9879, 0.0195], ["Mg", 0.6263, 0.0794, 0.1806], ["O", 0.6536, 0.0327, 0.5892], ["Mg", 0.5709, 0.4749, 0.896], ["O", 0.6635, 0.9433, 0.8077], ["O", 0.4155, 0.5074, 0.9491], ["O", 0.5296, 0.7967, 0.9472], ["O", 0.6209, 0.378, 0.0528], ["O", 0.4223, 0.2001, 0.0167], ["O", 0.8358, 0.3978, 0.2884], ["O", 0.846, 0.333, 0.9791], ["Mg", 0.8239, 0.566, 0.2884], ["O", 0.3174, 0.7398, 0.0676], ["Mg", 0.1718, 0.3386, 0.728], ["O", 0.0198, 0.8569, 0.4348], ["Mg", 0.5908, 0.2287, 0.9764], ["Mg", 0.2881, 0.7256, 0.3202], ["Mg", 0.0177, 0.5328, 0.8612], ["O", 0.1253, 0.08, 0.8058], ["O", 0.0244, 0.6511, 0.5817], ["O", 0.6984, 0.5757, 0.9238], ["Mg", 0.598, 0.1329, 0.4335], ["O", 0.2774, 0.2957, 0.8549], ["O", 0.7191, 0.7202, 0.7138], ["O", 0.251, 0.7913, 0.8439], ["O", 0.062, 0.7665, 0.0943], ["O", 0.0495, 0.2033, 0.0528], ["Mg", 0.8822, 0.3274, 0.8124], ["Mg", 0.7102, 0.6744, 0.5452], ["Mg", 0.6584, 0.6962, 0.0332], ["O", 0.4508, 0.7847, 0.3252], ["Mg", 0.5578, 0.6324, 0.3162], ["O", 0.1444, 0.4509, 0.4385], ["Mg", 0.3132, 0.7815, 0.6856], ["Mg", 0.3069, 0.1628, 0.4521], ["Mg", 0.3852, 0.7141, 0.9159], ["O", 0.2074, 0.8706, 0.2876], ["O", 0.9946, 0.1078, 0.608], ["O", 0.5605, 0.2269, 0.799], ["Mg", 0.4829, 0.0004, 0.6273], ["Mg", 0.772, 0.3979, 0.4469], ["Mg", 0.4938, 0.5481, 0.6326], ["O", 0.2265, 0.4866, 0.6672], ["Mg", 0.8596, 0.179, 0.0368], ["O", 0.4029, 0.0191, 0.8044], ["Mg", 0.2389, 0.9593, 0.8498], ["Mg", 0.6964, 0.3174, 0.22], ["Mg", 0.8365, 0.1883, 0.5676], ["O", 0.6204, 0.9957, 0.3246], ["Mg", 0.8974, 0.7016, 0.0782], ["Mg", 0.3999, 0.1824, 0.8375], ["O", 0.2802, 0.7216, 0.4979], ["O", 0.9604, 0.6683, 0.2854], ["Mg", 0.8533, 0.7759, 0.8284], ["Mg", 0.0695, 0.5845, 0.1744], ["O", 0.8409, 0.0694, 0.4386], ["O", 0.2668, 0.1434, 0.2257], ["O", 0.1794, 0.8902, 0.6483]]}, "structure_after_r2scan": {"lattice_angstrom": [[11.762, 0.097, 0.097], [0.097, 11.788, -0.124], [0.097, -0.124, 11.116]], "sites_fractional": [["Mg", 0.2881, 0.3818, 0.535], ["Mg", 0.932, 0.7211, 0.4546], ["Mg", 0.9454, 0.0617, 0.774], ["Mg", 0.0385, 0.0224, 0.04], ["O", 0.948, 0.5443, 0.0432], ["O", 0.8135, 0.1877, 0.7451], ["O", 0.0083, 0.9931, 0.2123], ["O", 0.0415, 0.2056, 0.3359], ["Mg", 0.1304, 0.7171, 0.9346], ["O", 0.3421, 0.3175, 0.3771], ["Mg", 0.7821, 0.4825, 0.0464], ["O", 0.6433, 0.0782, 0.0039], ["O", 0.2086, 0.2428, 0.5953], ["Mg", 0.5674, 0.782, 0.7735], ["O", 0.522, 0.6339, 0.1472], ["O", 0.8986, 0.0389, 0.9461], ["Mg", 0.5114, 0.3528, 0.4087], ["Mg", 0.6724, 0.1022, 0.7563], ["Mg", 0.3446, 0.3566, 0.99], ["O", 0.9172, 0.34, 0.5141], ["O", 0.1824, 0.5588, 0.9491], ["O", 0.5539, 0.2218, 0.2748], ["Mg", 0.1285, 0.2358, 0.1924], ["O", 0.0467, 0.3528, 0.8521], ["Mg", 0.7417, 0.8896, 0.6572], ["Mg", 0.5779, 0.3253, 0.6584], ["O", 0.5666, 0.6333, 0.4841], ["O", 0.4248, 0.6503, 0.7512], ["Mg", 0.4649, 0.7951, 0.1397], ["Mg", 0.06, 0.2347, 0.5096], ["Mg", 0.3322, 0.0669, 0.0848], ["Mg", 0.1729, 0.5883, 0.53], ["O", 0.8901, 0.4869, 0.7459], ["Mg", 0.1889, 0.8747, 0.4766], ["Mg", 0.9062, 0.1124, 0.2875], ["O", 0.4741, 0.8383, 0.6323], ["Mg", 0.728, 0.9489, 0.4261], ["Mg", 0.4607, 0.9676, 0.3166], ["O", 0.4419, 0.0734, 0.4723], ["Mg", 0.3015, 0.5424, 0.8132], ["O", 0.7944, 0.8006, 0.9951], ["O", 0.6022, 0.4499, 0.3047], ["Mg", 0.5141, 0.4693, 0.1518], ["Mg", 0.2105, 0.8505, 0.1113], ["Mg", 0.2345, 0.4366, 0.2919], ["O", 0.4521, 0.3988, 0.5712], ["O", 0.783, 0.1701, 0.1876], ["Mg", 0.7585, 0.9582, 0.9595], ["O", 0.7845, 0.8145, 0.4936], ["Mg", 0.0354, 0.8324, 0.2664], ["Mg", 0.7461, 0.561, 0.7693], ["O", 0.0941, 0.4005, 0.1897], ["O", 0.7464, 0.6334, 0.1792], ["Mg", 0.9461, 0.5021, 0.5811], ["O", 0.3554, 0.4096, 0.1559], ["Mg", 0.523, 0.9659, 0.9441], ["Mg", 0.3068, 0.5702, 0.0877], ["Mg", 0.126, 0.2097, 0.9031], ["Mg", 0.3974, 0.2532, 0.216], ["Mg", 0.9442, 0.9737, 0.5303], ["O", 0.0029, 0.7051, 0.8293], ["Mg", 0.996, 0.372, 0.3411], ["O", 0.8205, 0.5647, 0.4716], ["O", 0.2245, 0.594, 0.2454], ["O", 0.9056, 0.9019, 0.7026], ["Mg", 0.1472, 0.0355, 0.3033], ["O", 0.6178, 0.4707, 0.7266], ["Mg", 0.0456, 0.7892, 0.6811], ["O", 0.1958, 0.0423, 0.4661], ["Mg", 0.4559, 0.7548, 0.4837], ["Mg", 0.1553, 0.0682, 0.6371], ["O", 0.6655, 0.2785, 0.507], ["O", 0.4556, 0.9668, 0.1287], ["Mg", 0.9992, 0.3762, 0.0408], ["O", 0.2045, 0.9864, 0.0189], ["Mg", 0.6345, 0.0895, 0.1817], ["O", 0.6515, 0.0283, 0.5881], ["Mg", 0.5717, 0.4775, 0.9003], ["O", 0.6612, 0.9386, 0.8108], ["O", 0.4112, 0.5023, 0.9424], ["O", 0.5332, 0.7947, 0.9543], ["O", 0.6167, 0.3764, 0.0495], ["O", 0.4169, 0.2034, 0.0238], ["O", 0.8389, 0.4015, 0.2767], ["O", 0.8447, 0.3359, 0.9832], ["Mg", 0.8433, 0.5654, 0.2914], ["O", 0.3228, 0.736, 0.0827], ["Mg", 0.1742, 0.3489, 0.7351], ["O", 0.0255, 0.8554, 0.4468], ["Mg", 0.5811, 0.2294, 0.9754], ["Mg", 0.2952, 0.7277, 0.3061], ["Mg", 0.0114, 0.5366, 0.8643], ["O", 0.1155, 0.0731, 0.811], ["O", 0.0265, 0.6501, 0.5763], ["O", 0.6995, 0.5727, 0.9329], ["Mg", 0.5996, 0.1311, 0.4369], ["O", 0.2702, 0.2831, 0.8574], ["O", 0.7222, 0.7199, 0.7157], ["O", 0.256, 0.7854, 0.8492], ["O", 0.0652, 0.7664, 0.0916], ["O", 0.0407, 0.1995, 0.0532], ["Mg", 0.8811, 0.3311, 0.8093], ["Mg", 0.7129, 0.6764, 0.5416], ["Mg", 0.6591, 0.6972, 0.0384], ["O", 0.4472, 0.8017, 0.3206], ["Mg", 0.6025, 0.6188, 0.2998], ["O", 0.1346, 0.4418, 0.4434], ["Mg", 0.318, 0.7783, 0.6808], ["Mg", 0.3038, 0.1625, 0.4453], ["Mg", 0.3912, 0.7188, 0.9213], ["O", 0.2046, 0.8684, 0.2866], ["O", 0.9944, 0.1142, 0.6065], ["O", 0.5519, 0.2215, 0.7949], ["Mg", 0.4826, 0.9989, 0.6276], ["Mg", 0.7669, 0.4015, 0.4443], ["Mg", 0.502, 0.5475, 0.6275], ["O", 0.2282, 0.4904, 0.6682], ["Mg", 0.859, 0.1815, 0.0326], ["O", 0.4004, 0.0141, 0.8122], ["Mg", 0.2343, 0.9527, 0.8407], ["Mg", 0.6958, 0.318, 0.2172], ["Mg", 0.8328, 0.1925, 0.5647], ["O", 0.6215, 0.9964, 0.3182], ["Mg", 0.8949, 0.7073, 0.0963], ["Mg", 0.3955, 0.1757, 0.8377], ["O", 0.2853, 0.7184, 0.4979], ["O", 0.962, 0.6764, 0.279], ["Mg", 0.8545, 0.7765, 0.8296], ["Mg", 0.0767, 0.5876, 0.1636], ["O", 0.8381, 0.0666, 0.4378], ["O", 0.2653, 0.1426, 0.2287], ["O", 0.1837, 0.8915, 0.657]]}, "run_times": ["r²SCAN and HSE06 on the channel's crystal in our DFT code (4 atoms): 11 s on 16 vCPUs (Intel Xeon).", "melt, quench and vibrations of the glass with PET-MAD, 6 runs (132 atoms): 2,167 to 2,276 s each on 4 vCPUs (AMD EPYC).", "r²SCAN relaxation of the glass in our DFT code, 6 runs (132 atoms): 111 to 925 s each on 16 vCPUs (AMD EPYC, Intel Xeon).", "levels of the glass in our DFT code, once with HSE06 and twice with dielectric-dependent PBE0, 6 runs (132 atoms): 323 to 548 s each on 16 vCPUs (AMD EPYC).", "melt and quench of the insulator on the channel with PET-MAD, 10 runs (315 atoms): 756 to 2,116 s each on 16 vCPUs (AMD EPYC, Intel Xeon).", "r²SCAN relaxation of the stack in our DFT code, 10 runs (405 atoms): 213 to 817 s each on 16 vCPUs (AMD EPYC, Intel Xeon)."]}